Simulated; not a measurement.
{"series": "Guests as interstitials at the metastable form of the coincidence interface of Al-terminated θ-CuAl2(001) with N-terminated WC-type TaN(0001)", "what_changes": "the guest", "about": "These values are gathered from the members' own records, and the series may have further members that aren't given here. A pair of members is compared in the methods that have both. The methods disagree on it if two put it in opposite orders, each by more than any stated margin, and it's otherwise too close to tell if one is within that margin. Signs are counted likewise. A percentage is null where the mean size is within the margin. Agreement between methods doesn't show that they're right.", "quantities": [{"quantity": "segregation energy, in eV: the guest's lowest form at the interface less its lowest in the bulk, so negative where it's bound", "methods_and_checks": ["r²SCAN relaxations, from a learned potential's search, with the other methods as single points on those structures, scaled to their own lattices. They're at 0 K, with one guest in a small periodic cell. A guest is kept to its named sort of site, in the bulk too, though it may prefer another. In our tests on 6 cases at interfaces, twice the area moved the lowest segregation energy by 0.04 eV on average (8% of the mean size, and at most 0.11 eV), and the change in the work of separation by 0.07 eV on average (8% of the mean size, and at most 0.18 eV). Harder searches on other potentials found a form over 0.05 eV lower, in the bulk or at the interface, in none of 20 random cases, and on the faces in 4 of 20. None of those tests had a compound wire or SiO2. An added guest in a conducting compound has many forms. Too few measurements could be compared to pass or fail our segregation energies at interfaces. Against the only one, a loosely measured enthalpy at Al's interface with Al₂O₃, r²SCAN bound the guest too weakly, by 57% of the measured size."], "members": [{"member": "H as an interstitial", "note": "The clean interface is only metastable. ", "r²SCAN": -0.5, "PBEsol": -0.47, "RPBE": -0.38}, {"member": "B as an interstitial", "note": "The clean interface is only metastable. In its lowest form the pushed Al atom lies on a site of Cu, and not in a hole.", "r²SCAN": -0.51, "PBEsol": -0.63, "RPBE": -0.48}, {"member": "C as an interstitial", "note": "The clean interface is only metastable. ", "r²SCAN": -0.43, "PBEsol": -0.54, "RPBE": -0.38}, {"member": "N as an interstitial", "note": "The clean interface is only metastable. ", "r²SCAN": -0.23, "PBEsol": -0.28, "RPBE": -0.31}, {"member": "O as an interstitial", "note": "The clean interface is only metastable. ", "r²SCAN": -0.73, "PBEsol": -0.72, "RPBE": -0.7}, {"member": "F as an interstitial", "note": "The clean interface is only metastable. ", "r²SCAN": -0.91, "PBEsol": -0.88, "RPBE": -0.83}], "agreement": {"margin": 0.05, "all methods": {"on_each_member's_sign": {"agree": 6, "disagree": 0}, "on_each_pair's_order": {"agree": 13, "disagree": 1, "too_close_to_tell": 1}}, "PBEsol against r²SCAN": {"on_each_member's_sign": {"agree": 6, "disagree": 0}, "on_each_pair's_order": {"agree": 13, "disagree": 1, "too_close_to_tell": 1}, "mean_difference": -0.035, "mean_absolute_difference_as_percent_of_the_mean_size": 10.6, "mean_absolute_difference_in_changes_between_members_as_percent_of_their_mean_size": 28.5}, "RPBE against r²SCAN": {"on_each_member's_sign": {"agree": 6, "disagree": 0}, "on_each_pair's_order": {"agree": 13, "disagree": 0, "too_close_to_tell": 2}, "mean_difference": 0.0383, "mean_absolute_difference_as_percent_of_the_mean_size": 11.8, "mean_absolute_difference_in_changes_between_members_as_percent_of_their_mean_size": 27.1}}}, {"quantity": "change in the ideal work of separation, in eV for each guest, when the interface is parted into two free faces, with the guest on the face of the wire", "methods_and_checks": ["r²SCAN relaxations, from a learned potential's search, with the other methods as single points on those structures, scaled to their own lattices. They're at 0 K, with one guest in a small periodic cell. A guest is kept to its named sort of site, in the bulk too, though it may prefer another. In our tests on 6 cases at interfaces, twice the area moved the lowest segregation energy by 0.04 eV on average (8% of the mean size, and at most 0.11 eV), and the change in the work of separation by 0.07 eV on average (8% of the mean size, and at most 0.18 eV). Harder searches on other potentials found a form over 0.05 eV lower, in the bulk or at the interface, in none of 20 random cases, and on the faces in 4 of 20. None of those tests had a compound wire or SiO2. An added guest in a conducting compound has many forms. This sort missed its lab check, of the sign of a guest's effect on adhesion. With the guest in the lowest form that counted on either face, r²SCAN (in some cases r²SCAN+rVV10) had the right sign in 12 of 13 cases where it lowers a measured adhesion, and in 6 of 11 where it raises one (3 of 11 before we found values on oxides' faces unsound, and stopped counting them). With the guest kept on the wire's face those were 9 of 13 and 9 of 11. Most of the measurements are loose, and a bare face can be far more reactive than a real one."], "members": [{"member": "H as an interstitial", "note": "The clean interface is only metastable. Relaxed again without the guest, the host of the form on the CuAl2 ends in another form, 0.36 eV below the clean parted cell in r²SCAN. The guest's energies there count from that host. If it takes that form only once the guest has gone, they're too high by as much. The host's moves on the faces count from a stored cell, which moves by up to 1.5 Å with no guest. The clean CuAl2 parts more easily within itself, so this isn't where the joint would break, and its own atoms may also gain by staying on the other face. So its faces are metastable, and the value of a guest that disturbs them is unsure by up to about 1.8 eV.", "r²SCAN": -0.08, "PBEsol": -0.01, "RPBE": -0.17}, {"member": "B as an interstitial", "note": "The clean interface is only metastable. In its lowest form the pushed Al atom lies on a site of Cu, and not in a hole. Relaxed again without the guest, the host of the form on the CuAl2 ends in another form, 0.31 eV below the clean parted cell in r²SCAN. The guest's energies there count from that host. If it takes that form only once the guest has gone, they're too high by as much. The host's moves on the faces count from a stored cell, which moves by up to 1.5 Å with no guest. Relaxed again without the guest, the host of the form on the TaN ends in another form, 0.35 eV below the clean parted cell in r²SCAN. The guest's energies there count from that host. If it takes that form only once the guest has gone, they're too high by as much. The clean CuAl2 parts more easily within itself, so this isn't where the joint would break, and its own atoms may also gain by staying on the other face. So its faces are metastable, and the value of a guest that disturbs them is unsure by up to about 1.8 eV.", "r²SCAN": -0.17, "PBEsol": -0.1, "RPBE": -0.08}, {"member": "C as an interstitial", "note": "The clean interface is only metastable. Relaxed again without the guest, the host of the form on the CuAl2 ends in another form, 0.80 eV below the clean parted cell in r²SCAN. The guest's energies there count from that host. If it takes that form only once the guest has gone, they're too high by as much. A form on the faces that relaxed about 0.4 eV lower isn't counted, since in it the host slid or rebuilt. The host's moves on the faces count from a stored cell, which moves by up to 1.5 Å with no guest. The clean CuAl2 parts more easily within itself, so this isn't where the joint would break, and its own atoms may also gain by staying on the other face. So its faces are metastable, and the value of a guest that disturbs them is unsure by up to about 1.8 eV.", "r²SCAN": -0.23, "PBEsol": -0.13, "RPBE": -0.15}, {"member": "N as an interstitial", "note": "The clean interface is only metastable. Relaxed again without the guest, the host of the form on the CuAl2 ends in another form, 0.98 eV below the clean parted cell in r²SCAN. The guest's energies there count from that host. If it takes that form only once the guest has gone, they're too high by as much. The host's moves on the faces count from a stored cell, which moves by up to 1.5 Å with no guest. The clean CuAl2 parts more easily within itself, so this isn't where the joint would break, and its own atoms may also gain by staying on the other face. So its faces are metastable, and the value of a guest that disturbs them is unsure by up to about 1.8 eV.", "r²SCAN": -0.02, "PBEsol": -0.01, "RPBE": 0.06}, {"member": "O as an interstitial", "note": "The clean interface is only metastable. Relaxed again without the guest, the host of the form on the CuAl2 ends in another form, 0.25 eV below the clean parted cell in r²SCAN. The guest's energies there count from that host. If it takes that form only once the guest has gone, they're too high by as much. The host's moves on the faces count from a stored cell, which moves by up to 1.5 Å with no guest. Relaxed again without the guest, the host of the form on the TaN ends in another form, 1.48 eV below the clean parted cell in r²SCAN. The guest's energies there count from that host. If it takes that form only once the guest has gone, they're too high by as much. In r²SCAN, on the faces, the cell without the guest is magnetic, which may be an artefact. The clean CuAl2 parts more easily within itself, so this isn't where the joint would break, and its own atoms may also gain by staying on the other face. So its faces are metastable, and the value of a guest that disturbs them is unsure by up to about 1.8 eV.", "r²SCAN": 0.24, "PBEsol": 0.17, "RPBE": 0.11}, {"member": "F as an interstitial", "note": "The clean interface is only metastable. Relaxed again without the guest, the host of the form on the CuAl2 ends in another form, 0.96 eV below the clean parted cell in r²SCAN. The guest's energies there count from that host. If it takes that form only once the guest has gone, they're too high by as much. A form on the CuAl2 that relaxed about 0.1 eV lower than the one given there isn't counted, since in it the host slid or rebuilt. The host's moves on the faces count from a stored cell, which moves by up to 1.5 Å with no guest. Relaxed again without the guest, the host of the form on the TaN ends in another form, 1.82 eV below the clean parted cell in r²SCAN. The guest's energies there count from that host. If it takes that form only once the guest has gone, they're too high by as much. In r²SCAN, on the faces, the cell without the guest is magnetic, which may be an artefact. The clean CuAl2 parts more easily within itself, so this isn't where the joint would break, and its own atoms may also gain by staying on the other face. So its faces are metastable, and the value of a guest that disturbs them is unsure by up to about 1.8 eV.", "r²SCAN": -0.52, "PBEsol": -0.6, "RPBE": -0.67}], "agreement": {"margin": 0.05, "all methods": {"on_each_member's_sign": {"agree": 4, "disagree": 0, "too_close_to_tell": 2}, "on_each_pair's_order": {"agree": 10, "disagree": 1, "too_close_to_tell": 4}}, "PBEsol against r²SCAN": {"on_each_member's_sign": {"agree": 4, "disagree": 0, "too_close_to_tell": 2}, "on_each_pair's_order": {"agree": 13, "disagree": 0, "too_close_to_tell": 2}, "mean_difference": 0.0167, "mean_absolute_difference_as_percent_of_the_mean_size": 31.7, "mean_absolute_difference_in_changes_between_members_as_percent_of_their_mean_size": 30.5}, "RPBE against r²SCAN": {"on_each_member's_sign": {"agree": 5, "disagree": 0, "too_close_to_tell": 1}, "on_each_pair's_order": {"agree": 12, "disagree": 1, "too_close_to_tell": 2}, "mean_difference": -0.02, "mean_absolute_difference_as_percent_of_the_mean_size": 49.2, "mean_absolute_difference_in_changes_between_members_as_percent_of_their_mean_size": 44.2}}}, {"quantity": "change in the ideal work of separation, in eV for each guest, when the interface is parted into two free faces, with the guest on the face of the other material", "methods_and_checks": ["r²SCAN relaxations, from a learned potential's search, with the other methods as single points on those structures, scaled to their own lattices. They're at 0 K, with one guest in a small periodic cell. A guest is kept to its named sort of site, in the bulk too, though it may prefer another. In our tests on 6 cases at interfaces, twice the area moved the lowest segregation energy by 0.04 eV on average (8% of the mean size, and at most 0.11 eV), and the change in the work of separation by 0.07 eV on average (8% of the mean size, and at most 0.18 eV). Harder searches on other potentials found a form over 0.05 eV lower, in the bulk or at the interface, in none of 20 random cases, and on the faces in 4 of 20. None of those tests had a compound wire or SiO2. An added guest in a conducting compound has many forms. This sort missed its lab check, of the sign of a guest's effect on adhesion. With the guest in the lowest form that counted on either face, r²SCAN (in some cases r²SCAN+rVV10) had the right sign in 12 of 13 cases where it lowers a measured adhesion, and in 6 of 11 where it raises one (3 of 11 before we found values on oxides' faces unsound, and stopped counting them). With the guest kept on the wire's face those were 9 of 13 and 9 of 11. Most of the measurements are loose, and a bare face can be far more reactive than a real one."], "members": [{"member": "H as an interstitial", "note": "The clean interface is only metastable. Relaxed again without the guest, the host of the form on the CuAl2 ends in another form, 0.36 eV below the clean parted cell in r²SCAN. The guest's energies there count from that host. If it takes that form only once the guest has gone, they're too high by as much. The host's moves on the faces count from a stored cell, which moves by up to 1.5 Å with no guest. The clean CuAl2 parts more easily within itself, so this isn't where the joint would break, and its own atoms may also gain by staying on the other face. So its faces are metastable, and the value of a guest that disturbs them is unsure by up to about 1.8 eV.", "r²SCAN": -1.13, "PBEsol": -1.21, "RPBE": -1.1}, {"member": "B as an interstitial", "note": "The clean interface is only metastable. In its lowest form the pushed Al atom lies on a site of Cu, and not in a hole. Relaxed again without the guest, the host of the form on the CuAl2 ends in another form, 0.31 eV below the clean parted cell in r²SCAN. The guest's energies there count from that host. If it takes that form only once the guest has gone, they're too high by as much. The host's moves on the faces count from a stored cell, which moves by up to 1.5 Å with no guest. Relaxed again without the guest, the host of the form on the TaN ends in another form, 0.35 eV below the clean parted cell in r²SCAN. The guest's energies there count from that host. If it takes that form only once the guest has gone, they're too high by as much. The clean CuAl2 parts more easily within itself, so this isn't where the joint would break, and its own atoms may also gain by staying on the other face. So its faces are metastable, and the value of a guest that disturbs them is unsure by up to about 1.8 eV.", "r²SCAN": -2.45, "PBEsol": -2.35, "RPBE": -1.93}, {"member": "C as an interstitial", "note": "The clean interface is only metastable. Relaxed again without the guest, the host of the form on the CuAl2 ends in another form, 0.80 eV below the clean parted cell in r²SCAN. The guest's energies there count from that host. If it takes that form only once the guest has gone, they're too high by as much. A form on the faces that relaxed about 0.4 eV lower isn't counted, since in it the host slid or rebuilt. The host's moves on the faces count from a stored cell, which moves by up to 1.5 Å with no guest. The clean CuAl2 parts more easily within itself, so this isn't where the joint would break, and its own atoms may also gain by staying on the other face. So its faces are metastable, and the value of a guest that disturbs them is unsure by up to about 1.8 eV.", "r²SCAN": 0.14, "PBEsol": -0.09, "RPBE": 0.38}, {"member": "N as an interstitial", "note": "The clean interface is only metastable. Relaxed again without the guest, the host of the form on the CuAl2 ends in another form, 0.98 eV below the clean parted cell in r²SCAN. The guest's energies there count from that host. If it takes that form only once the guest has gone, they're too high by as much. The host's moves on the faces count from a stored cell, which moves by up to 1.5 Å with no guest. The clean CuAl2 parts more easily within itself, so this isn't where the joint would break, and its own atoms may also gain by staying on the other face. So its faces are metastable, and the value of a guest that disturbs them is unsure by up to about 1.8 eV.", "r²SCAN": 2.35, "PBEsol": 2.46, "RPBE": 1.74}, {"member": "O as an interstitial", "note": "The clean interface is only metastable. Relaxed again without the guest, the host of the form on the CuAl2 ends in another form, 0.25 eV below the clean parted cell in r²SCAN. The guest's energies there count from that host. If it takes that form only once the guest has gone, they're too high by as much. The host's moves on the faces count from a stored cell, which moves by up to 1.5 Å with no guest. Relaxed again without the guest, the host of the form on the TaN ends in another form, 1.48 eV below the clean parted cell in r²SCAN. The guest's energies there count from that host. If it takes that form only once the guest has gone, they're too high by as much. In r²SCAN, on the faces, the cell without the guest is magnetic, which may be an artefact. The clean CuAl2 parts more easily within itself, so this isn't where the joint would break, and its own atoms may also gain by staying on the other face. So its faces are metastable, and the value of a guest that disturbs them is unsure by up to about 1.8 eV.", "r²SCAN": 1.46, "PBEsol": 1.32, "RPBE": 0.73}, {"member": "F as an interstitial", "note": "The clean interface is only metastable. Relaxed again without the guest, the host of the form on the CuAl2 ends in another form, 0.96 eV below the clean parted cell in r²SCAN. The guest's energies there count from that host. If it takes that form only once the guest has gone, they're too high by as much. A form on the CuAl2 that relaxed about 0.1 eV lower than the one given there isn't counted, since in it the host slid or rebuilt. The host's moves on the faces count from a stored cell, which moves by up to 1.5 Å with no guest. Relaxed again without the guest, the host of the form on the TaN ends in another form, 1.82 eV below the clean parted cell in r²SCAN. The guest's energies there count from that host. If it takes that form only once the guest has gone, they're too high by as much. In r²SCAN, on the faces, the cell without the guest is magnetic, which may be an artefact. The clean CuAl2 parts more easily within itself, so this isn't where the joint would break, and its own atoms may also gain by staying on the other face. So its faces are metastable, and the value of a guest that disturbs them is unsure by up to about 1.8 eV.", "r²SCAN": -1.46, "PBEsol": -1.5, "RPBE": -1.72}], "agreement": {"margin": 0.05, "all methods": {"on_each_member's_sign": {"agree": 5, "disagree": 1}, "on_each_pair's_order": {"agree": 15, "disagree": 0}}, "PBEsol against r²SCAN": {"on_each_member's_sign": {"agree": 5, "disagree": 1}, "on_each_pair's_order": {"agree": 15, "disagree": 0}, "mean_difference": -0.0467, "mean_absolute_difference_as_percent_of_the_mean_size": 7.8, "mean_absolute_difference_in_changes_between_members_as_percent_of_their_mean_size": 7.2}, "RPBE against r²SCAN": {"on_each_member's_sign": {"agree": 6, "disagree": 0}, "on_each_pair's_order": {"agree": 15, "disagree": 0}, "mean_difference": -0.135, "mean_absolute_difference_as_percent_of_the_mean_size": 26.6, "mean_absolute_difference_in_changes_between_members_as_percent_of_their_mean_size": 26.7}}}]}